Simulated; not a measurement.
{"formula": "MgNbRu2", "space_group": "P4/mmm", "property": "Bader charges", "method": {"name": "r²SCAN, with Bader's analysis of the density", "program": "our DFT code", "known_error": "In our tests on over 100 crystals, our DFT code's and VASP's mean charges of an element differed by 0.01 e in the median, and by about 0.3 e at most, in perchlorates, where our DFT code's match a calculation with all the electrons."}, "notes": ["A Bader charge is not an oxidation state: in a salt it's usually smaller, and in an alloy it also counts how the atoms share the space.", "Our own script averages the atoms' charges, and gives any maximum of the density on a bond between two like atoms of a non-metal or metalloid to those atoms.", "Electrons between the atoms, as in an electride, count as an atom's unless the density has a maximum there."], "values": {"mean_charges_e": {"Mg": 1.58, "Nb": 1.25, "Ru": -1.41}, "mean_basin_volumes_Å3": {"Mg": 5.2, "Nb": 12.6, "Ru": 21.8}}, "structure": {"cell": {"a": 3.136, "c": 6.247}, "sites": [["Mg", "1a", 0, 0, 0], ["Nb", "1b", 0, 0, 0.5], ["Ru", "2h", 0.5, 0.5, 0.2606]], "relaxed_in": "r²SCAN", "starting_structure": "a calculated one from the Open Quantum Materials Database"}, "ground_state": {"method": "r²SCAN", "program": "our DFT code", "energy_above_hull_meV_per_atom": 0, "magnetic_order": "none"}, "run_times": {"this_property": ["Our DFT code, r²SCAN single point with Bader charges (4 atoms, 3,388 k-points): 16 s on 4 vCPUs (AMD EPYC)."]}}